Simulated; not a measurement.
{"material": "Tb on AlGaN₂(10-10)", "family": "contacts to nitride semiconductors", "design": {"semiconductor": "AlGaN2", "face": "(10-10)", "contact": "Tb"}, "name": "Tb on AlGaN₂(10-10)", "semiconductor": "AlGaN2", "semiconductor_face": "(10-10)", "contact": "Tb", "contact_structure": "hcp", "contact_space_group": "P6_3/mmc", "spin": "none, so any magnetic order is left out", "terminating_element": null, "segregated_element": null, "method": "Periodic cells of alternating semiconductor and contact, each with two interfaces and its own orientation of the contact, which takes the strain. The learned potential PET-MAD chose each cell's endings and arrangement. Our DFT code then relaxed all but the semiconductor's middle in r²SCAN (PAW, 480 eV). That build's own runs of the bulk crystals set its energies and levels against tables of the crystals' lattices, energies of formation and HSE06 band edges. Those tables and the comparison with measurements were made beforehand, with older builds of our DFT code. A barrier joins r²SCAN's Fermi level to the bulk's HSE06 band edges through the electrostatic potential in that middle, with spin–orbit coupling in the valence edge. It is the named face's, and the interface energy is the mean of that face's and the opposite one's. The interface energy is against the bulk semiconductor and the strained contact, whose strain energy is the learned potential's, at the chemical potentials given, which are in the middle of any range that is left free, and against the pure element for any added atoms. That with no reservoir has each cell at the potentials that favour it least, of those that the two crystals allow with the difference between the two mixed elements held as given. A relaxation has settled once its forces are under 0.12 eV/Å and the next step promises under 0.03 eV, or once they are under 0.35 eV/Å and two steps have gained under 0.03 eV.", "check_against_measurements": {"summary": "This method failed its comparison with measurements on such contacts. Against published electron barriers of 13 contacts on GaN and AlN, it was 1.16 eV off (root mean square), though studies of n-type and p-type layers differ by more than that among themselves. Within one study, the difference between two contacts was 1.00 eV off, which is worse than the 0.42 eV of predicting none. AlGaN₂, BN, most compounds and interface energies are unchecked. That comparison came before the search was made to favour stoichiometric faces, and a rerun of most of its cases was still worse than predicting none. The calculated gaps of GaN and AlN are 3.15 and 5.61 eV, against a measured 3.43 (Liu et al., MRS Proceedings) and 6.02 (Physical Review B 82, 075208, 2010). So these values are this method's, and aren't known to be a real contact's.", "properties": {}}, "notes": ["this face is nonpolar, but the ordered crystal's two sides differ, so the barrier is one side's, and is rough, as the potential's slope in the semiconductor's middle is followed in a straight line to the face", "the 4f electrons of Tb are held in the core, as for a trivalent atom", "every interface is clean and at 0 K; the search lets the outer 3 to 4 Å of each crystal mix, which for a reactive metal can take up most or all of the contact, as that may be only 11 Å thick", "the search is short and can miss the lowest arrangement, and the barriers have no image lowering or band bending", "the k-mesh is shifted to leave out the zone's centre, so states at a band's very edge aren't sampled; a negative barrier means that the Fermi level lies in the band, and its size is rough", "VASP supplied the band edges' small steps from the k-mesh to the true extrema, and the spin–orbit shift", "the learned potential was given Y in place of Tb", "the two mixed elements' chemical potentials differ as the energies of formation of AlN and GaN do, or as nearly as the contact allows", "in choosing the cells, any more or less N than a stoichiometric face has was priced at whichever end of the semiconductor's range of chemical potentials favours it least", "AlGaN₂ is an ordered crystal, which stands for the alloy with equal parts"], "caution": "Some of these results are doubtful; see the notes after them.", "electron_barrier_eV": 1.12, "hole_barrier_eV": 3.07, "hse06_band_gap_eV": 4.18, "interface_energy_J_per_m2": -2.76, "interface_energy_with_no_reservoir_J_per_m2": -2.12, "values_are": "means over the cells", "cells_without_a_result": 0, "barrier_standard_error_eV": 0.27, "barrier_standard_error_is": "from the 0.27 eV by which such a contact's cells usually scatter", "chemical_potentials_against_the_elements_eV": {"Al": -2.6, "Ga": -0.65, "N": -0.65, "Tb": 0.0}, "cells": [{"contact_face": "(0001)", "contact_strains_percent": [-0.6, -7.0], "area_angstrom2": 32.1, "formula": "Al16Ga18N38Tb16", "electron_barrier_eV": 1.12, "hole_barrier_eV": 3.07, "interface_energy_J_per_m2": -2.76, "rough_electron_barrier_at_the_opposite_face_eV": 0.82, "k_mesh": [6, 6, 1], "largest_force_eV_per_angstrom": 0.122, "relaxation_settled": true, "thickest_mixed_layer_angstrom": 2.3, "contact_atoms": 16, "contact_atoms_over_3.6_angstrom_from_the_semiconductors": 6, "structure_from_the_learned_potential": {"lattice_angstrom": [[3.145, 5.098, 0.0], [-3.145, 5.098, 0.0], [-1.058, -2.721, 39.259]], "species": ["Tb", "Tb", "Tb", "N", "Ga", "Tb", "Tb", "N", "N", "N", "N", "Al", "Al", "N", "Ga", "N", "Ga", "N", "Al", "N", "Al", "N", "N", "Ga", "Ga", "Al", "N", "Al", "N", "Ga", "N", "Ga", "N", "Al", "N", "Al", "N", "Ga", "N", "Ga", "N", "Al", "N", "Al", "N", "Ga", "N", "Ga", "N", "Al", "N", "Al", "N", "Ga", "N", "Ga", "N", "Al", "N", "Al", "N", "Ga", "N", "Ga", "N", "Al", "Al", "N", "N", "N", "N", "Ga", "Ga", "Tb", "Tb", "N", "Ga", "N", "N", "Tb", "Tb", "Tb", "Tb", "Tb", "Tb", "Tb", "Tb", "Tb"], "cartesian_positions_angstrom": [[-0.441, 3.801, -16.592], [-0.372, 7.251, -16.574], [2.744, 5.634, -16.189], [1.564, 7.372, -15.505], [-1.47, 5.658, -14.182], [1.542, 3.727, -13.274], [1.548, 7.179, -13.255], [-0.064, 0.357, -13.242], [0.08, 5.457, -13.098], [-0.007, 8.277, -11.48], [-0.0, 3.154, -11.459], [-3.081, 5.09, -11.343], [-0.057, 5.063, -11.274], [1.581, 5.67, -10.478], [-1.568, 7.618, -10.46], [-1.58, 5.66, -10.404], [1.567, 7.656, -10.407], [1.574, 3.202, -8.66], [1.579, 5.095, -8.622], [-1.576, 3.208, -8.626], [-1.578, 5.1, -8.582], [0.006, 5.673, -7.725], [-0.006, 0.58, -7.717], [0.007, 2.542, -7.713], [-0.008, 7.636, -7.71], [0.003, 5.105, -5.889], [0.001, 3.212, -5.915], [-0.002, 0.008, -5.886], [-0.001, 8.309, -5.914], [-1.573, 2.55, -4.994], [1.573, 5.681, -4.994], [1.573, 2.55, -4.994], [-1.573, 5.681, -4.994], [1.573, 5.109, -3.178], [1.573, 3.217, -3.178], [-1.573, 5.109, -3.178], [-1.573, 3.217, -3.178], [0.0, 2.55, -2.27], [0.0, 0.584, -2.27], [0.0, 7.647, -2.27], [0.0, 5.681, -2.27], [0.0, 0.012, -0.454], [0.0, 8.314, -0.454], [0.0, 5.109, -0.454], [0.0, 3.217, -0.454], [1.573, 2.55, 0.454], [-1.573, 5.681, 0.454], [-1.573, 2.55, 0.454], [1.573, 5.681, 0.454], [-1.573, 5.109, 2.27], [-1.573, 3.217, 2.27], [1.573, 5.109, 2.27], [1.573, 3.217, 2.27], [0.0, 7.647, 3.178], [0.0, 5.681, 3.178], [0.0, 2.55, 3.178], [0.0, 0.584, 3.178], [0.0, 5.109, 4.994], [0.0, 3.217, 4.994], [0.0, 0.012, 4.994], [0.0, 8.314, 4.994], [-1.575, 2.558, 5.92], [1.574, 5.69, 5.912], [1.573, 2.551, 5.873], [-1.572, 5.687, 5.884], [-1.571, 5.134, 7.649], [1.589, 5.082, 7.686], [1.576, 3.195, 7.71], [-1.586, 3.23, 7.825], [0.021, 5.625, 8.651], [0.011, 0.568, 8.658], [0.06, 2.546, 8.665], [-0.069, 7.625, 8.7], [-1.532, 4.681, 10.467], [1.622, 6.025, 10.574], [-0.046, 2.868, 10.616], [-0.985, 8.008, 11.147], [-1.412, 4.668, 12.702], [1.738, 6.181, 12.817], [-0.162, 2.878, 12.959], [-0.219, 9.669, 13.678], [-0.253, 6.248, 13.684], [-1.449, 4.572, 16.863], [-1.478, 7.987, 16.751], [1.703, 6.3, 16.818], [-0.362, 9.658, 19.716], [-0.311, 2.875, 19.685], [-0.355, 6.319, 19.705]]}, "structure_relaxed_in_r2scan": {"lattice_angstrom": [[3.145, 5.098, 0.0], [-3.145, 5.098, 0.0], [-1.095, -2.673, 39.223]], "species": ["Tb", "Tb", "Tb", "N", "Ga", "Tb", "Tb", "N", "N", "N", "N", "Al", "Al", "N", "Ga", "N", "Ga", "N", "Al", "N", "Al", "N", "N", "Ga", "Ga", "Al", "N", "Al", "N", "Ga", "N", "Ga", "N", "Al", "N", "Al", "N", "Ga", "N", "Ga", "N", "Al", "N", "Al", "N", "Ga", "N", "Ga", "N", "Al", "N", "Al", "N", "Ga", "N", "Ga", "N", "Al", "N", "Al", "N", "Ga", "N", "Ga", "N", "Al", "Al", "N", "N", "N", "N", "Ga", "Ga", "Tb", "Tb", "N", "Ga", "N", "N", "Tb", "Tb", "Tb", "Tb", "Tb", "Tb", "Tb", "Tb", "Tb"], "cartesian_positions_angstrom": [[-0.387, 3.731, -16.669], [-0.402, 7.228, -16.57], [2.793, 5.583, -16.134], [1.549, 7.346, -15.546], [-1.415, 5.722, -14.193], [1.521, 3.763, -13.356], [1.532, 7.207, -13.291], [-0.077, 0.37, -13.259], [0.096, 5.498, -13.057], [-0.006, 8.295, -11.459], [-0.008, 3.171, -11.434], [-3.087, 5.105, -11.375], [-0.046, 5.079, -11.267], [1.588, 5.687, -10.453], [-1.569, 7.634, -10.48], [-1.585, 5.676, -10.402], [1.562, 7.67, -10.414], [1.573, 3.209, -8.649], [1.582, 5.105, -8.631], [-1.577, 3.218, -8.614], [-1.582, 5.11, -8.596], [0.005, 5.681, -7.719], [-0.005, 0.589, -7.707], [0.006, 2.55, -7.72], [-0.009, 7.643, -7.717], [0.002, 5.107, -5.899], [0.001, 3.213, -5.906], [-0.002, 0.009, -5.895], [-0.002, 8.309, -5.905], [-1.573, 2.55, -4.994], [1.573, 5.681, -4.994], [1.573, 2.55, -4.994], [-1.573, 5.681, -4.994], [1.573, 5.109, -3.178], [1.573, 3.217, -3.178], [-1.573, 5.109, -3.178], [-1.573, 3.217, -3.178], [0.0, 2.55, -2.27], [0.0, 0.584, -2.27], [0.0, 7.647, -2.27], [0.0, 5.681, -2.27], [0.0, 0.012, -0.454], [0.0, 8.314, -0.454], [0.0, 5.109, -0.454], [0.0, 3.217, -0.454], [1.573, 2.55, 0.454], [-1.573, 5.681, 0.454], [-1.573, 2.55, 0.454], [1.573, 5.681, 0.454], [-1.573, 5.109, 2.27], [-1.573, 3.217, 2.27], [1.573, 5.109, 2.27], [1.573, 3.217, 2.27], [0.0, 7.647, 3.178], [0.0, 5.681, 3.178], [0.0, 2.55, 3.178], [0.0, 0.584, 3.178], [0.0, 5.109, 4.994], [0.0, 3.217, 4.994], [0.0, 0.012, 4.994], [0.0, 8.314, 4.994], [-1.577, 2.557, 5.938], [1.574, 5.69, 5.895], [1.573, 2.552, 5.894], [-1.572, 5.692, 5.867], [-1.572, 5.14, 7.654], [1.582, 5.087, 7.695], [1.57, 3.198, 7.714], [-1.589, 3.236, 7.79], [0.012, 5.638, 8.625], [0.008, 0.582, 8.624], [0.039, 2.555, 8.675], [-0.063, 7.641, 8.725], [-1.525, 4.726, 10.508], [1.625, 6.014, 10.607], [-0.14, 2.87, 10.603], [-0.884, 8.012, 11.168], [-1.386, 4.68, 12.736], [1.76, 6.187, 12.835], [-0.108, 2.884, 12.963], [-0.18, 9.695, 13.762], [-0.212, 6.246, 13.764], [-1.377, 4.584, 16.928], [-1.457, 7.991, 16.727], [1.753, 6.316, 16.912], [-0.28, 9.614, 19.661], [-0.224, 2.873, 19.686], [-0.328, 6.333, 19.677]]}}], "notes_on_the_results": {"notes": ["in cell 1 one or more of the contact's atoms have at least four N neighbours, as in their nitride, which the mixed layer's thickness can miss; the barrier is that of this reacted interface", "in cell 1 the two interfaces together hold much more N than the semiconductor's formula gives, as the search could add and remove atoms; a real contact with less N to draw on could have another barrier", "in its cell the two crystals have mixed, so the interface isn't abrupt: the barrier there is that of the mixed layer found, and not of the contact's own crystal and face, and the interface energy includes the heat of that reaction, as far as this thin cell and short search let it go", "the search could add or remove atoms at the chemical potentials given, as if from a reservoir, and the interface energy includes what that gained; had the two crystals been their only source, with pure elements left over or the alloy's proportions shifted, the same cells would give −2.12 J/m², or less if those elements reacted in turn", "the bulk lattices, and any relaxation that isn't's, with its printed forces, are from older builds, which hold a lanthanide's 4f shell in the core by other PAW files: pslibrary's, with an added f projector"]}, "run_times": ["structure search with the learned potential PET-MAD (88 atoms): 387 s on 16 vCPUs (AMD EPYC).", "r²SCAN relaxation in our DFT code (88 atoms): 287 s on 16 vCPUs (AMD EPYC).", "r²SCAN single point of a contact's cell in our DFT code (88 atoms): 241 s on 16 vCPUs (Intel Xeon).", "r²SCAN single point of the bulk semiconductor in our DFT code (4 atoms): 4 s on 16 vCPUs (AMD EPYC).", "r²SCAN single points of the bulk references in our DFT code, 2 runs (2 to 4 atoms): 5 s each on 8 vCPUs (AMD EPYC, Intel Xeon).", "r²SCAN single points of the bulk references in our DFT code, 3 runs (1 to 4 atoms): 4 to 7 s each on 16 vCPUs (AMD EPYC)."]}